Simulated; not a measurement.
{"formula": "BaCuSi2P3", "space_group": "P2_1/m", "property": "spin–orbit splittings at the band edges", "method": {"name": "r²SCAN with spin–orbit coupling", "program": "dft", "known_error": "In our tests on 11 semiconductors with no atom heavier than tellurium, r²SCAN's split-off energies were typically 5% under the measured ones (in Carrier and Wei, arXiv:cond-mat/0403409), while its gaps are usually too narrow, and its spin splittings have had only one test against measurement (Sakano et al., arXiv:1205.3005)."}, "notes": ["The bands, and so the gap, were made self-consistent with spin–orbit coupling, with no atom moved.", "The crystal has an inversion, which with time reversal keeps every level twofold, so no band's spins are split.", "Coordinates of k are in the reciprocal axes of the conventional cell."], "structure": {"cell": {"a": 4.555, "b": 10.197, "c": 6.967, "beta": 109.19}, "sites": [["Ba", "2e", 0.2214, 0.25, 0.0086], ["Cu", "2e", 0.4155, 0.25, 0.5961], ["Si", "4f", 0.2312, 0.5591, 0.5275], ["P", "2e", 0.9151, 0.25, 0.3684], ["P", "4f", 0.3785, 0.5539, 0.2465]], "relaxed_in": "r²SCAN", "starting_structure": "a calculated one from the Open Quantum Materials Database"}, "values": {"r²SCAN_gap_without_the_coupling_eV": 0.76, "r²SCAN_gap_with_the_coupling_eV": 0.76, "valence_top_at": "zone-boundary point k = (0.5, 0, 0)", "conduction_bottom_at": "zone-boundary point k = (0, 0, 0.5)", "valence_spin_splitting_meV": 0, "valence_spin_splitting_coefficient_α_eV_Å": 0, "conduction_spin_splitting_meV": 0, "conduction_spin_splitting_coefficient_α_eV_Å": 0}, "ground_state": {"method": "r²SCAN", "program": "dft", "energy_above_hull_meV_per_atom": 9, "magnetic_order": "none"}, "notes_on_the_results": {"notes": ["Without the coupling, neither edge is a threefold level that lies clear of the other bands, so no split-off energy is given.", "The remaining notes are on the crystal's structure and ground state.", "At its size, the gap in r²SCAN is typically 20 to 40% too narrow, by our tests, and can be under half the real one."]}, "run_times": {"this_property": ["r²SCAN+SOC single point with band energies (14 atoms, 48 k-points, with a search for the band edges): 7.8 min on 16 vCPUs (Intel Xeon)."]}}